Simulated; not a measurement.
{"material": "amorphous SiO₂/largely crystalline HfO₂ with an oxide layer of 75% Tc and 25% Zr", "family": "dipole layers between amorphous silica and largely crystalline hafnia", "design": {"dopant": "Tc", "codopant": "Zr", "share": 25}, "added_cations_1e14_per_cm2": {"Tc": 5.44, "Zr": 1.81}, "method": "Learned potentials made this structure. NEP89 quenched the two films, and PET-MAD relaxed them, and then, with every mass set to 25 u, melted the middle of the stack at 5000 K, held it at 3200 K for 4.5 ps, cooled it to 1400 K in 9 ps and then to 100 K, and relaxed it. r²SCAN at 500 eV (PAW, Γ point, dipole correction) then relaxed it for up to 12 steps, towards 0.12 eV/Å. Atoms tagged 0 stayed where the potentials put them, and those tagged 2 moved as one body. The undoped stacks' and crystalline oxides' values were calculated beforehand in the DFT code, with the same PAW files. A threshold shift is the vacuum step of a blank, which is the same stack with a layer of HfO₂, less this stack's. In trials with Tc alone, no chain of bonds joined the silica to the hafnia in 8 of 11 cells. The shift of such a cell is that of two separate faces with the oxide between them, and not of a bonded gate stack.", "check_against_measurements": "This method missed its check: for six elements, differences between mean shifts were 0.32 V off, where 0.25 was allowed and predicting no change gives 0.44. That supports a large change's direction, and not its size. The other quantities are unchecked. No measured shift was compared for Tc. No measured shift was compared for Zr.", "limits": "There is no silicon channel, gate metal or fixed charge, and the layer was put at the interface by hand. The potentials have no explicit long-range electrostatics. PET-MAD's energies favour large dipoles more than r²SCAN's do, so it probably exaggerates differences between layers. The slab's free faces can set its gap. The melt's height is fixed by an assumed volume for each oxide, which the added thickness mostly repeats.", "note": "This is one small glass. Its step scatters from glass to glass by 0.6 to 1.2 V, depending on the layer, so only the mean of many is a prediction. A state's shares are as the DFT code divides it among the atoms, and another division would give other shares.", "zero_of_the_shifts": "The blank only adds HfO₂ to HfO₂, which should shift nothing, yet its vacuum step lies 0.26 ± 0.05 V from that of the stack with no layer, for an unknown cause. So the zero of these shifts is unsure by about that much, and those from the blank were mostly more negative than the measured ones. This layer's mean shift is negative from the blank and positive from the stack with no layer, so the calculation doesn't show which way it moves a threshold.", "left_out_of_the_mean_because": "the gap was under 0.2 eV", "r2SCAN": {"vacuum_step_hafnia_less_silica_eV": -0.462, "slab_gap_eV": 0.014, "highest_filled_state_shares": {"Si": 0.0, "O": 0.88, "Hf": 0.04, "Tc": 0.07, "Zr": 0.0}, "lowest_empty_state_shares": {"Si": 0.02, "O": 0.5, "Hf": 0.01, "Tc": 0.48, "Zr": 0.0}, "threshold_shift_V": -1.165, "largest_force_left_eV_per_angstrom": 0.103, "dopants": {"Tc": {"effective_coordination_number": 3.93, "oxygen_bond_angstrom": 1.723, "share_of_its_oxygens_on_Si": 0.17, "share_of_its_oxygens_on_Hf": 0.29}, "Zr": {"effective_coordination_number": 5.28, "oxygen_bond_angstrom": 2.069, "share_of_its_oxygens_on_Si": 0.36, "share_of_its_oxygens_on_Hf": 0.55}}, "Si_O_Si_bridges": 44, "oxygens_on_one_Si": 8, "O_O_bonds": 0}, "structure_from_the_learned_potentials": {"cell_angstrom": [10.5, 10.5, 32.0], "elements": "Si Si O O Si O O Si O Si Si Si O O O O Si Si O O O O Si O O O O O Si O Si O O O O O Si O Si O Si O O O O O O O O O Si O Si Si Si Si O Si O O O O O Si Si O O O O O O Si O O O O O O Hf O O O O O Hf O O Hf O Hf O O Hf O O O Hf Hf O Hf Hf O O Hf O O O O Hf Hf O Hf Hf Hf O O O O Hf O O O O O O O Hf O Hf Hf O O Hf O O O O Hf Hf Hf O Hf O O O O O O O O O O O O O O Tc O Zr O Tc Tc O O O O O O O O O Zr O Tc Tc O Tc", "tags": "100111101110010111010010101001011010100111000111111010001110000100111010112212212112222221111121121222211212222121211112221111112122212121211122111111111111111111111111111111111", "positions_angstrom": [[6.621, 5.868, 12.165], [10.06, 7.42, 6.497], [2.42, 7.739, 7.635], [3.167, 8.034, 9.952], [0.143, 0.878, 13.078], [0.7, 3.596, 9.655], [6.886, 5.716, 10.544], [6.4, 3.985, 7.043], [5.055, 10.184, 10.353], [3.001, 2.236, 12.994], [8.223, 2.055, 11.701], [7.18, 6.887, 6.19], [9.618, 8.591, 7.548], [3.496, 2.348, 14.568], [2.889, 2.609, 8.559], [0.744, 9.071, 9.74], [0.171, 5.005, 10.318], [7.844, 4.643, 9.766], [6.654, 5.325, 6.1], [10.421, 4.868, 11.934], [2.307, 5.9, 5.839], [6.117, 7.909, 5.46], [4.163, 4.704, 11.695], [0.992, 3.598, 7.033], [4.282, 4.271, 10.142], [8.722, 7.001, 5.631], [1.056, 6.326, 10.025], [6.251, 1.048, 8.607], [8.091, 9.01, 7.913], [5.622, 4.59, 12.417], [3.432, 8.661, 8.485], [4.051, 1.168, 12.374], [3.103, 3.694, 12.367], [0.709, 1.144, 8.48], [8.082, 3.291, 10.666], [4.889, 4.062, 7.612], [9.64, 5.545, 13.2], [2.571, 5.163, 8.314], [4.986, 8.916, 6.085], [3.24, 7.443, 14.095], [1.523, 10.469, 9.4], [1.511, 7.892, 11.995], [0.806, 8.001, 5.592], [0.138, 6.085, 7.257], [6.625, 2.439, 6.462], [0.954, 7.886, 18.942], [7.179, 0.938, 11.166], [8.071, 5.813, 12.878], [2.352, 0.28, 10.802], [9.263, 5.37, 9.636], [4.171, 7.474, 12.772], [2.778, 10.134, 8.478], [1.584, 7.794, 10.422], [1.266, 2.675, 8.368], [3.678, 4.028, 8.679], [6.469, 0.862, 6.982], [5.811, 7.188, 12.702], [3.838, 10.362, 11.418], [9.691, 1.33, 11.827], [7.447, 4.266, 8.242], [7.717, 10.283, 6.926], [4.834, 8.659, 7.691], [3.55, 8.438, 5.398], [6.55, 0.137, 9.909], [1.484, 5.181, 7.088], [7.299, 7.582, 7.676], [3.649, 6.223, 11.827], [7.62, 9.491, 9.413], [0.756, 5.6, 16.735], [5.354, 0.035, 6.057], [3.963, 9.036, 12.316], [2.321, 7.546, 6.02], [2.965, 1.205, 17.127], [7.942, 6.001, 20.76], [3.592, 4.316, 26.551], [6.037, 7.81, 26.598], [7.737, 0.834, 22.99], [6.357, 6.059, 24.786], [7.474, 0.811, 25.066], [3.845, 5.364, 17.64], [3.636, 6.055, 24.59], [1.676, 0.553, 19.209], [2.474, 7.903, 22.861], [8.89, 9.558, 24.59], [7.474, 4.31, 25.072], [8.844, 7.811, 26.547], [3.59, 0.811, 26.542], [2.225, 7.808, 25.068], [6.032, 0.806, 26.591], [1.28, 4.319, 21.267], [5.019, 0.788, 22.833], [7.787, 2.514, 20.981], [9.252, 9.54, 22.466], [5.434, 6.087, 21.113], [8.838, 0.813, 26.543], [7.953, 2.599, 13.228], [1.231, 7.663, 21.208], [10.138, 6.058, 26.175], [5.43, 9.585, 21.055], [2.225, 4.31, 25.072], [4.89, 9.556, 26.17], [6.356, 2.561, 24.784], [1.11, 9.559, 24.788], [6.43, 4.216, 21.145], [10.286, 7.732, 22.658], [6.036, 4.306, 26.602], [6.587, 7.661, 19.179], [8.884, 2.564, 24.59], [4.887, 6.057, 26.178], [2.222, 0.81, 25.071], [3.635, 2.566, 24.592], [9.129, 6.024, 22.407], [7.477, 7.808, 25.072], [3.915, 2.54, 22.469], [1.106, 6.058, 24.781], [10.215, 0.878, 22.733], [2.706, 10.145, 14.893], [7.781, 7.752, 22.881], [9.109, 2.625, 22.461], [8.842, 4.316, 26.548], [3.638, 9.556, 24.586], [1.105, 2.559, 24.781], [2.471, 0.682, 22.82], [5.025, 7.828, 22.789], [0.01, 2.629, 20.908], [10.296, 4.33, 22.717], [1.135, 1.006, 21.279], [2.468, 4.311, 22.951], [10.137, 9.558, 26.177], [3.962, 6.047, 22.474], [0.787, 7.806, 26.598], [0.781, 0.81, 26.6], [4.887, 2.559, 26.177], [2.97, 9.153, 20.544], [0.785, 4.306, 26.598], [0.084, 6.005, 20.86], [3.594, 7.809, 26.54], [3.981, 9.512, 22.514], [10.136, 2.559, 26.175], [6.522, 7.854, 21.184], [7.74, 4.346, 22.885], [7.421, 6.02, 18.645], [6.361, 9.557, 24.778], [8.884, 6.061, 24.59], [4.478, 5.087, 15.012], [5.211, 0.305, 15.765], [5.307, 2.46, 20.972], [7.937, 9.633, 21.001], [0.385, 9.581, 21.092], [9.179, 4.684, 18.286], [9.823, 9.862, 17.952], [1.289, 3.962, 18.878], [9.598, 4.397, 14.408], [5.121, 3.086, 16.719], [2.519, 2.592, 21.031], [3.172, 9.069, 17.686], [3.126, 10.098, 19.012], [6.4, 4.471, 19.175], [6.533, 0.813, 21.378], [4.535, 0.497, 19.106], [0.195, 4.269, 17.595], [5.019, 4.781, 16.578], [0.422, 9.851, 13.312], [9.845, 1.282, 14.493], [2.577, 6.024, 20.996], [7.747, 2.658, 16.033], [6.599, 5.64, 16.76], [9.048, 7.263, 17.615], [0.702, 8.39, 16.098], [10.438, 2.941, 16.476], [10.408, 6.764, 13.869], [1.348, 8.165, 13.922], [1.459, 1.81, 13.02], [8.901, 2.787, 14.878], [10.4, 8.33, 17.634], [4.978, 4.256, 22.697], [3.646, 0.868, 15.618]]}, "structure_after_r2SCAN": {"cell_angstrom": [10.5, 10.5, 32.0], "elements": "Si Si O O Si O O Si O Si Si Si O O O O Si Si O O O O Si O O O O O Si O Si O O O O O Si O Si O Si O O O O O O O O O Si O Si Si Si Si O Si O O O O O Si Si O O O O O O Si O O O O O O Hf O O O O O Hf O O Hf O Hf O O Hf O O O Hf Hf O Hf Hf O O Hf O O O O Hf Hf O Hf Hf Hf O O O O Hf O O O O O O O Hf O Hf Hf O O Hf O O O O Hf Hf Hf O Hf O O O O O O O O O O O O O O Tc O Zr O Tc Tc O O O O O O O O O Zr O Tc Tc O Tc", "tags": "100111101110010111010010101001011010100111000111111010001110000100111010112212212112222221111121121222211212222121211112221111112122212121211122111111111111111111111111111111111", "positions_angstrom": [[6.589, 5.882, 12.138], [10.06, 7.42, 6.497], [2.42, 7.739, 7.635], [3.157, 8.033, 9.952], [0.109, 0.86, 13.05], [0.691, 3.604, 9.649], [6.854, 5.722, 10.518], [6.4, 3.985, 7.043], [5.042, 10.177, 10.361], [2.973, 2.197, 13.037], [8.199, 2.058, 11.652], [7.18, 6.887, 6.19], [9.618, 8.591, 7.548], [3.368, 2.233, 14.635], [2.889, 2.609, 8.559], [0.743, 9.079, 9.753], [0.16, 5.01, 10.32], [7.836, 4.664, 9.756], [6.654, 5.325, 6.1], [10.383, 4.83, 11.93], [2.307, 5.9, 5.839], [6.117, 7.909, 5.46], [4.138, 4.679, 11.72], [0.992, 3.598, 7.033], [4.249, 4.25, 10.16], [8.722, 7.001, 5.631], [1.053, 6.328, 10.057], [6.251, 1.048, 8.607], [8.091, 9.01, 7.913], [5.615, 4.592, 12.411], [3.432, 8.661, 8.485], [4.033, 1.149, 12.403], [3.109, 3.659, 12.422], [0.709, 1.144, 8.48], [8.076, 3.303, 10.644], [4.889, 4.062, 7.612], [9.603, 5.539, 13.175], [2.571, 5.163, 8.314], [4.986, 8.916, 6.085], [3.204, 7.438, 14.105], [1.523, 10.471, 9.399], [1.511, 7.917, 12.022], [0.806, 8.001, 5.592], [0.138, 6.085, 7.257], [6.625, 2.439, 6.462], [0.567, 7.644, 18.931], [7.154, 0.942, 11.152], [8.046, 5.838, 12.835], [2.35, 0.292, 10.796], [9.254, 5.392, 9.64], [4.125, 7.465, 12.775], [2.778, 10.134, 8.478], [1.579, 7.803, 10.45], [1.266, 2.675, 8.368], [3.678, 4.028, 8.679], [6.469, 0.862, 6.982], [5.77, 7.187, 12.69], [3.823, 10.359, 11.428], [9.656, 1.336, 11.805], [7.447, 4.266, 8.242], [7.717, 10.283, 6.926], [4.834, 8.659, 7.691], [3.55, 8.438, 5.398], [6.53, 0.125, 9.902], [1.484, 5.181, 7.088], [7.299, 7.582, 7.676], [3.615, 6.196, 11.844], [7.61, 9.49, 9.411], [0.519, 5.489, 16.88], [5.354, 0.035, 6.057], [3.938, 9.028, 12.316], [2.321, 7.546, 6.02], [2.774, 1.03, 17.198], [7.641, 5.805, 20.771], [3.253, 3.998, 26.59], [5.699, 7.493, 26.638], [7.416, 0.521, 23.016], [6.018, 5.741, 24.825], [7.135, 0.493, 25.105], [3.577, 5.181, 17.626], [3.298, 5.738, 24.629], [1.387, 0.233, 19.241], [2.147, 7.581, 22.887], [8.552, 9.24, 24.628], [7.136, 3.992, 25.111], [8.506, 7.493, 26.586], [3.252, 0.494, 26.58], [1.887, 7.49, 25.107], [5.694, 0.488, 26.63], [0.935, 4.0, 21.328], [4.697, 0.48, 22.879], [7.44, 2.199, 21.013], [8.922, 9.236, 22.513], [5.105, 5.76, 21.135], [8.5, 0.495, 26.582], [7.899, 2.615, 13.183], [0.889, 7.367, 21.243], [9.8, 5.74, 26.214], [5.082, 9.272, 21.113], [1.887, 3.992, 25.112], [4.552, 9.239, 26.209], [6.017, 2.243, 24.823], [0.772, 9.241, 24.827], [6.082, 3.859, 21.18], [9.965, 7.427, 22.702], [5.698, 3.988, 26.641], [6.202, 7.402, 19.223], [8.546, 2.246, 24.629], [4.549, 5.739, 26.217], [1.884, 0.493, 25.11], [3.297, 2.249, 24.631], [8.797, 5.727, 22.462], [7.138, 7.49, 25.111], [3.572, 2.216, 22.509], [0.768, 5.74, 24.82], [9.896, 0.579, 22.765], [2.592, 10.075, 14.91], [7.454, 7.442, 22.933], [8.771, 2.318, 22.497], [8.504, 3.998, 26.587], [3.3, 9.238, 24.625], [0.767, 2.241, 24.82], [2.151, 0.35, 22.82], [4.7, 7.491, 22.823], [-0.339, 2.327, 20.931], [9.962, 4.023, 22.768], [0.79, 0.699, 21.305], [2.144, 4.001, 22.988], [9.799, 9.24, 26.216], [3.611, 5.726, 22.514], [0.449, 7.489, 26.637], [0.443, 0.493, 26.639], [4.549, 2.241, 26.216], [2.653, 8.76, 20.553], [0.447, 3.989, 26.637], [-0.248, 5.698, 20.893], [3.256, 7.492, 26.579], [3.646, 9.195, 22.565], [9.798, 2.242, 26.214], [6.195, 7.562, 21.246], [7.401, 4.051, 22.886], [7.122, 5.815, 18.701], [6.023, 9.24, 24.817], [8.546, 5.743, 24.629], [4.266, 4.851, 15.014], [5.07, 0.161, 15.9], [4.95, 2.145, 20.993], [7.599, 9.309, 21.052], [0.049, 9.273, 21.119], [8.926, 4.518, 18.372], [9.472, 9.654, 17.95], [1.016, 3.684, 18.901], [9.486, 4.395, 14.396], [4.832, 2.853, 16.77], [2.17, 2.285, 21.073], [2.828, 8.788, 17.664], [2.81, 9.74, 19.046], [6.107, 4.238, 19.21], [6.189, 0.492, 21.418], [4.232, 0.113, 19.175], [-0.068, 4.124, 17.661], [4.756, 4.556, 16.599], [0.343, 9.832, 13.314], [9.77, 1.302, 14.441], [2.238, 5.704, 21.026], [7.53, 2.644, 15.862], [6.334, 5.395, 16.794], [8.693, 7.067, 17.543], [0.426, 8.239, 16.1], [10.133, 2.873, 16.44], [10.388, 6.735, 13.846], [1.304, 8.161, 13.961], [1.423, 1.784, 12.989], [8.796, 2.775, 14.821], [10.058, 8.13, 17.606], [4.647, 3.943, 22.728], [3.525, 0.766, 15.716]]}, "run_times": ["melt and quench of 2 cells with the learned potential PET-MAD, 64 runs (177 atoms): 2,389 to 5,946 s each on 4 vCPUs (AMD EPYC, Intel Xeon).", "r²SCAN relaxation, 128 runs (177 atoms): 175 to 1,146 s each on 16 vCPUs (AMD EPYC, Intel Xeon).", "HSE06 single point, 2 runs (177 atoms): 829 to 1,433 s each on 16 vCPUs (AMD EPYC, Intel Xeon)."]}